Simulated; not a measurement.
{"formula": "Ni2P", "space_group": "P-62m", "property": "relaxed structure and ground state", "method": {"name": "revPBE+D3", "program": "dft", "in_general": "The crystal is relaxed with density functional theory in a plane-wave PAW code, using revPBE+D3, with spin. That is revPBE, a GGA functional, with the D3(BJ) correction for dispersion forces. DFT starts from a learned potential's guess (PET-MAD or PET-OMat) where that lies near the starting structure, and from the starting structure too where the guess goes far. A few collinear magnetic orders are tried wherever a moment survives, and the relaxation keeps the starting symmetry unless such an order lowers it. All this is at 0 K, for perfectly ordered crystals, without zero-point energy, spin–orbit coupling or a Hubbard U."}, "values": {"volume_Å3_per_atom": 10.57, "density_g_per_cm3": 7.77, "formation_energy_eV_per_atom": -0.618, "band_gap_eV": 0.0, "magnetic_order": "none"}, "structure": {"cell": {"a": 5.782, "c": 3.285}, "sites": [["Ni", "3f", 0.402, 0, 0], ["Ni", "3g", 0.7408, 0, 0.5], ["P", "1a", 0, 0, 0], ["P", "2d", "1/3", "2/3", 0.5]], "relaxed_in": "revPBE+D3", "starting_structure": "a measured one from the Crystallography Open Database", "before_relaxation": {"space_group": "P-62m", "cell": {"a": 5.859, "c": 3.382}, "sites": [["Ni", "3f", 0.4043, 0, 0], ["Ni", "3g", 0.7425, 0, 0.5], ["P", "1a", 0, 0, 0], ["P", "2d", "1/3", "2/3", 0.5]]}}, "measured": ["Measured at an unlisted temperature: a = 5.859 Å and c = 3.382 Å (Arkiv foer Kemi 23, 335, 1965; COD 1537576). The relaxed volume is 5.4% smaller. In the measured cell, the relaxed fractional coordinates put every atom within 0.02 Å of its measured place."], "notes_on_the_results": {"notes": ["Relaxed Ni₂P: space group P-62m, 9 atoms in the primitive cell, 10.57 Å³ per atom, 7.77 g/cm³", "Neighbours: Ni1 has 5 P (1 at 2.32 and 4 at 2.41 Å) and 6 Ni (2 at 2.56 and 4 at 2.62 Å). Ni2 has 4 P (2 at 2.17 and 2 at 2.22 Å) and 8 Ni (2 at 2.56, 2 at 2.60 and 4 at 2.62 Å) [NiP₄ tetrahedron, angles 95 to 116°]. P1 has 9 Ni (6 at 2.22 and 3 at 2.32 Å) [PNi₉ tricapped trigonal prism]. P2 has 9 Ni (3 at 2.17 and 6 at 2.41 Å) [PNi₉ tricapped trigonal prism].", "Formation energy: −0.618 eV per atom, from ferromagnetic fcc Ni (space group Fm-3m) and black P (space group Cmce; measured enthalpies usually start from red P or else from white P, which lies higher).", "Magnetism: no moments. No lower state came from starting with parallel spins.", "Band gap (revPBE+D3): none, so it is a metal. The density of states at the Fermi level, averaged over about 0.1 eV, is 0.66 per eV per atom."]}, "run_times": {"this_calculation": ["revPBE+D3 single point, 5 runs (9 atoms): from 5 s (396 k-points, light settings) to 11 s (1,215 k-points) on 4 vCPUs (AMD EPYC), summing to 39 s.", "revPBE+D3 relaxation (9 atoms, 539 k-points, 6 steps): 12 s on 4 vCPUs (AMD EPYC).", "revPBE+D3 single point with band energies (9 atoms, 588 k-points, bands at 209 k-points): 16 s on 4 vCPUs (AMD EPYC).", "s-dftd3, D3 dispersion energies at several volumes (9 atoms): 1 s on 4 vCPUs (AMD EPYC).", "Together these used 4.5 vCPU-minutes."]}}